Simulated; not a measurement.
{"formula": "CaMg4S5", "space_group": "C2/m", "property": "lattice thermal conductivity", "of": {"temperature_K": 600}, "method": {"name": "the phonons' Boltzmann equation with three-phonon, four-phonon and isotope scattering, and wave-like tunnelling between branches, on forces from r²SCAN", "program": "The DFT code, phono3py 4.13 and FourPhonon 1.3, with our own scripts for the force constants", "known_error": "In our test of r²SCAN near 300 K on 7 crystals with such strongly damped phonons, it was typically a factor of 1.4 from the measured value, and mostly too low."}, "notes": ["Ca and Mg are ordered here on sites with like surroundings, over which a real sample may mix them at random. The conductivity is the ordered model's. Scattering by disorder is left out, so the disordered alloy's may be several times lower, above all where it mixes unlike masses.", "The conductivity is a mean over directions, for the perfect lattice as it is at 0 K, whether or not that survives to this temperature.", "The force constants were fitted to the forces in 142 randomly displaced supercells, with Born charges found by perturbation theory with r²SCAN.", "The strongest bonds set the cubic forces' share, which says little of a loosely held atom.", "The carriers' medians are weighted by the heat that each mode carries, and that of the free path needn't be the product of the other two. These medians follow whichever modes still carry the heat, so more scattering can raise them.", "Branches are counted from the lowest at each wavevector.", "The phonons' mesh has 1,050 wavevectors, and a listed mode's share of the heat is that of all its equivalent wavevectors together. The modes nearest Γ also stand for the longer waves that the mesh misses, so their shares, and those of the lowest frequencies, depend on the mesh. The four-phonon rates are sampled at random, so the lifetime and share of a mode that is scattered mostly that way can be far off.", "Tunnelling between branches is in the conductivity, and is left out of the shares of the heat and of the medians.", "An element's sites are numbered in the order in which the structure lists them.", "Wavevectors q are in the reciprocal axes of the conventional cell.", "The remaining notes are on the crystal's structure and ground state.", "The gap in r²SCAN is typically 20 to 30% too narrow, by our tests."], "caution": "Some of these results are doubtful; see the notes after them.", "structure": {"cell": {"a": 12.441, "b": 3.749, "c": 9.207, "beta": 119.47}, "sites": [["Ca", "2a", 0, 0, 0], ["Mg", "4i", 0.1991, 0, 0.7941], ["Mg", "4i", 0.4014, 0, 0.5979], ["S", "2c", 0, 0, 0.5], ["S", "4i", 0.2058, 0, 0.3109], ["S", "4i", 0.3936, 0, 0.1095]], "relaxed_in": "r²SCAN", "starting_structure": "a calculated one from the Alexandria database"}, "values": {"conductivity_W_per_m_K": 3.0, "conductivity_by_axis_W_per_m_K": {"a": 3.0, "b": 3.4, "c": 2.9}, "principal_conductivities_W_per_m_K": [2.6, 3.1, 3.4], "isotopically_pure_conductivity_W_per_m_K": 3.0, "conductivity_in_100_nm_grains_W_per_m_K": 2.6, "conductivity_by_axis_within_one_100_nm_grain_W_per_m_K": {"a": 2.5, "b": 2.9, "c": 2.5}, "frequency_below_which_heat_is_carried_in_100_nm_grains_cm-1": {"50%": 116, "90%": 256}, "percent_of_heat_by_the_lowest_three_branches_in_100_nm_grains": 59, "lattice_thermal_diffusivity_mm2_per_s": 1.4, "isochoric_heat_capacity_MJ_per_m3_K": 2.16, "heat_carriers": {"median_free_path_nm": 6.8, "median_speed_km_per_s": 3.6, "median_lifetime_ps": 1.8, "percent_of_heat_capacity_that_carries_half_the_heat": 1.7}, "frequency_below_which_heat_is_carried_cm-1": {"50%": 99, "90%": 243}, "percent_of_heat_by_frequency_cm-1": {"0 to 50": 22, "50 to 100": 29, "100 to 150": 24, "150 to 200": 10, "200 to 250": 7, "250 to 300": 4, "300 to 350": 4, "over 350": 1}, "percent_of_heat_by_branch": {"1": 22, "2": 24, "3": 19, "4": 4, "5": 5, "6": 2, "7 to 30": 23}, "modes_that_carry_the_most_heat": [{"branch": 2, "at": "q = (1/5, 1/15, −1/7)", "equivalent_wavevectors": 4, "frequency_cm-1": 37, "speed_km_per_s": 4.2, "lifetime_ps": 51, "percent_of_heat": 5.1}, {"branch": 1, "at": "q = (1/5, 1/15, −1/7)", "equivalent_wavevectors": 4, "frequency_cm-1": 36, "speed_km_per_s": 4.1, "lifetime_ps": 30, "percent_of_heat": 2.9}, {"branch": 2, "at": "q = (1/5, 0, −1/7)", "equivalent_wavevectors": 2, "frequency_cm-1": 26, "speed_km_per_s": 4.3, "lifetime_ps": 44, "percent_of_heat": 2.6}, {"branch": 3, "at": "q = (1/5, 0, −1/7)", "equivalent_wavevectors": 2, "frequency_cm-1": 45, "speed_km_per_s": 7.2, "lifetime_ps": 8.4, "percent_of_heat": 1.4}, {"branch": 3, "at": "q = (0, 1/15, 1/7)", "equivalent_wavevectors": 4, "frequency_cm-1": 61, "speed_km_per_s": 7.1, "lifetime_ps": 4.9, "percent_of_heat": 1.4}, {"branch": 3, "at": "q = (0, 1/15, 0)", "equivalent_wavevectors": 2, "frequency_cm-1": 43, "speed_km_per_s": 7.2, "lifetime_ps": 7.1, "percent_of_heat": 1.3}, {"branch": 2, "at": "q = (0, 1/15, 0)", "equivalent_wavevectors": 2, "frequency_cm-1": 26, "speed_km_per_s": 4.3, "lifetime_ps": 19, "percent_of_heat": 1.3}, {"branch": 3, "at": "q = (1/5, 0, 0)", "equivalent_wavevectors": 2, "frequency_cm-1": 45, "speed_km_per_s": 7.2, "lifetime_ps": 6.4, "percent_of_heat": 1.1}], "heat_capacity_weighted_anharmonic_linewidth_percent_of_frequency": 4.8, "that_linewidth_without_four_phonon_scattering_percent": 2.4, "cubic_forces_at_classical_thermal_displacements_percent_of_harmonic": 25, "four_phonon_percent_of_heat_carrying_phonons_scattering": 23, "tunnelling_percent_of_conductivity": 24}, "ground_state": {"method": "r²SCAN", "program": "dft", "energy_above_hull_meV_per_atom": 24, "magnetic_order": "none"}, "notes_on_the_results": {"notes": ["The direction of the lowest principal value lies 24° from the normal to a and b.", "The conductivity would be 40% higher without four-phonon scattering, and 1% higher in the relaxation-time approximation.", "Our own correction for the longest sound waves, which phono3py's mesh samples poorly, gives 7% of the conductivity.", "The grains' walls are taken to scatter every phonon. The conductivity in grains includes 0.72 W/(m K) of tunnelling, which was calculated again with the walls' scattering added to the modes' widths. The values by axis within one grain include tunnelling.", "Tunnelling isn't calculated again for the mean values without four-phonon scattering and with one isotope of each element, but is held at 0.72 W/(m K).", "By the fitted force constants, the lowest optical mode at Γ is 127 cm⁻¹, moving the atoms mostly along b, with 43% of its kinetic energy on S (19% on S3 and 12% on S1), 29% on Mg (25% on Mg2) and 28% on Ca; and the lowest mode of the waves that double the cell, at q = (0, 0, 1/2), is 81 cm⁻¹, moving the atoms mostly along b, with 45% of its kinetic energy on S (37% on S3), 31% on Ca and 24% on Mg (22% on Mg1). A mode can be low because its atoms are heavy, so these shares needn't show which atom is held most loosely.", "At 600 K its phonons are strongly damped. Heat then also shifts their frequencies, which is left out, and can change the value by a third or more.", "A separate calculation of its harmonic spectrum, by frozen waves, found no imaginary mode at its own wavevectors."]}, "run_times": {"this_property": ["Drawing of randomly displaced supercells: 1 s on 4 vCPUs (AMD EPYC).", "r²SCAN single point, 88 runs: from 5 s (50 atoms, 2×2×2 k-mesh) to 25 s (50 atoms, 24 k-points) on 16 vCPUs (AMD EPYC), summing to 14 min.", "r²SCAN single point, 58 runs: from 10 s (30 atoms, 2×2×2 k-mesh) to 19 s (40 atoms, 2×2×2 k-mesh) on 4 vCPUs (AMD EPYC), summing to 14 min.", "r²SCAN DFPT permittivity and Born charges with their ground state (10 atoms, 54 k-points, further k-points of its own for the field's response): 17 s on 16 vCPUs (AMD EPYC).", "phono3py and FourPhonon, phonon Boltzmann transport with three-phonon scattering and randomly sampled four-phonon processes, after a fit of force constants to given forces (10 atoms, 1,050 three-phonon q-points): 5.9 min on 16 vCPUs (AMD EPYC).", "Together these used 6.3 vCPU-hours."]}}